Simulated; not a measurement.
{"formula": "C28H28CoN2O12", "space_group": "P-1", "property": "orbital make-up of the electronic states", "method": {"name": "r²SCAN+rVV10, with Löwdin's projections of the states", "program": "our DFT code", "known_error": "In our tests on 61 crystals, our DFT code and VASP agreed within 0.05 eV on a centre and 1 point on a share nine times in ten, but another choice of orbitals often changes a share by 10 to 60% of itself, and typically moves a centre by 0.1 eV, or by 0.3 for an early metal's d and 0.7 for a metal's p."}, "notes": ["Our DFT code projects the states on free atoms' orbitals, made orthogonal by Löwdin's method, and our own script averages over energy, so counts and shares are approximate.", "A shell's centre is the mean energy of the middle 80% of its filled states, over all its element's atoms, and its marks are the means around their 10% and 90% points. Its count includes its share of the bonds, so a formally empty shell has one too.", "Energies are from the valence-band top, and states are counted down to −12 eV. A shell may have gaps between its marks, so its centre is a mean and needn't be a level. Weight in a distant band can pull a mark far out, and the centre too.", "The shares of the highest filled and the lowest empty state are means over any states that are degenerate with them. Those within 0.3 eV can differ, since a flatter band nearby can outweigh that state.", "The rest of the states lies in shells that aren't named, such as most elements' outer s, or in no orbital, as between the atoms. Most metals' empty p shells aren't projected on, so their neighbours' counts and shares take in part of that weight.", "The remaining notes are on the crystal's structure and ground state.", "Without a U, the gap in r²SCAN+rVV10 of a compound with moments on an open d shell can be several times too narrow.", "r²SCAN+rVV10 can choose the wrong magnetic order, or give one to a crystal that really has none."], "caution": "Some of these results are doubtful; see the notes after them.", "values": {"filled_shells": {"N 2p": {"electrons_per_atom": 2.6, "centre_eV": -7.36, "lower_mark_eV": -10.3, "upper_mark_eV": -3.9}, "H 1s": {"electrons_per_atom": 0.6, "centre_eV": -7.26, "lower_mark_eV": -10.0, "upper_mark_eV": -4.6}, "Co 3d": {"electrons_per_atom": 7.2, "centre_eV": -1.78, "lower_mark_eV": -4.8, "upper_mark_eV": 0.0}, "C 2p": {"electrons_per_atom": 2.6, "centre_eV": -6.21, "lower_mark_eV": -10.1, "upper_mark_eV": -2.5}, "O 2p": {"electrons_per_atom": 4.8, "centre_eV": -4.63, "lower_mark_eV": -8.5, "upper_mark_eV": -2.1}}, "shares_within_0.3_eV_of_the_valence_band_top_percent": {"Co 3d": 91, "O 2p": 6, "C 2p": 1, "the rest": 1}, "shares_within_0.3_eV_of_the_conduction_band_bottom_percent": {"C 2p": 77, "N 2p": 13, "O 2p": 4, "Co 3d": 1, "H 1s": 1, "the rest": 4}, "shares_of_the_highest_filled_state_percent": {"Co 3d": 88, "O 2p": 9, "C 2p": 2, "the rest": 1}, "shares_of_the_lowest_empty_state_percent": {"C 2p": 80, "N 2p": 9, "O 2p": 6, "H 1s": 1, "the rest": 4}, "other_spins_edge_below_the_valence_band_top_eV": 0.79, "other_spins_edge_above_the_conduction_band_bottom_eV": 0.0, "top_and_bottom_have_opposite_spins": true}, "structure": {"cell": {"a": 7.37, "b": 7.73, "c": 10.75, "alpha": 89.87, "beta": 82.28, "gamma": 85.03}, "sites": [["N", "2i", 0.4701, 0.7605, 0.1957], ["H", "2i", 0.0081, 0.8609, 0.7937], ["H", "2i", 0.0658, 0.6196, 0.1044], ["H", "2i", 0.0833, 0.1522, 0.4823], ["H", "2i", 0.0989, 0.4186, 0.1027], ["H", "2i", 0.1439, 0.7481, 0.8676], ["H", "2i", 0.1918, 0.3786, 0.3371], ["H", "2i", 0.1996, 0.4495, 0.7934], ["H", "2i", 0.2703, 0.8902, 0.5313], ["H", "2i", 0.3091, 0.6752, 0.6509], ["H", "2i", 0.349, 0.2171, 0.9684], ["H", "2i", 0.4051, 0.5112, 0.2314], ["H", "2i", 0.4195, 0.1033, 0.3866], ["H", "2i", 0.441, 0.4205, 0.9477], ["H", "2i", 0.4536, -0.0104, 0.8314], ["Co", "1a", 0, 0, 0], ["C", "2i", 0.0792, 0.1393, 0.7342], ["C", "2i", 0.1359, 0.2658, 0.5185], ["C", "2i", 0.1371, 0.2832, 0.6477], ["C", "2i", 0.1987, 0.3932, 0.4368], ["C", "2i", 0.1971, 0.434, 0.6935], ["C", "2i", 0.2588, 0.562, 0.6122], ["C", "2i", 0.2621, 0.543, 0.4825], ["C", "2i", 0.331, 0.6788, 0.3973], ["C", "2i", 0.3335, 0.8503, 0.4376], ["C", "2i", 0.3764, 0.7867, 0.9848], ["C", "2i", 0.4002, 0.639, 0.2729], ["C", "2i", 0.4132, 0.9708, 0.3569], ["C", "2i", 0.4814, 0.9235, 0.2355], ["C", "2i", 0.4734, 0.2812, 0.9371], ["O", "2i", 0.0126, 0.7907, 0.8725], ["O", "2i", 0.0378, 0.0026, 0.6862], ["O", "2i", 0.0798, 0.1648, 0.8513], ["O", "2i", 0.1617, 0.5244, 0.0911], ["O", "2i", 0.269, 0.9132, 0.0309], ["O", "2i", 0.3786, 0.7162, 0.8798]], "relaxed_in": "r²SCAN+rVV10", "starting_structure": "a measured one from the Crystallography Open Database"}, "ground_state": {"method": "r²SCAN+rVV10", "program": "our DFT code", "energy_above_hull_meV_per_atom": 163, "magnetic_order": "ferromagnetic", "kind_of_order_is_decided_in_this_method": false}, "notes_on_the_results": {"notes": ["What a shell has below the lowest energy that is counted, as in the 2s bands of N, O and F, is left out, so its count can be short. That limit may run through a band here, so the marks and centres of N 2p, H 1s and C 2p may depend on it.", "The remaining notes are on the crystal's structure and ground state.", "Its volume ends 5% smaller than in the measured structure from which it began. The calculation leaves out thermal and zero-point expansion.", "The magnetic order is undecided, since the lowest states are too close to rank with confidence. The spins lie 7.4 Å or more apart and hardly couple, so they would be paramagnetic at all but the lowest temperatures."]}, "run_times": {"this_property": ["Our DFT code, r²SCAN+rVV10 single point with density of states, with its SCF unconverged (71 atoms, 48 k-points, 384-point k-mesh for the density of states, spin-polarised): 7.4 min on 16 vCPUs (AMD EPYC).", "Our DFT code, r²SCAN+rVV10 single point with density of states (71 atoms, 48 k-points, 384-point k-mesh for the density of states, spin-polarised): 9.1 min on 32 vCPUs (AMD EPYC).", "Together these used 6.8 vCPU-hours."]}}